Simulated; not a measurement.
{"formula": "K4Np3PuSe8", "space_group": "R-3m", "property": "relaxed structure and formation energy", "method": {"name": "r²SCAN+rVV10", "program": "dft", "known_error": "On compounds of Pa to Cm in our tests, with or without rVV10, it missed over 50 measured formation enthalpies by 0.07 to 0.08 eV per atom and 147 volumes by 2.2% on average."}, "notes": ["A learned potential took the relaxation's first steps, and DFT finished it. No distortion of lower symmetry was looked for, except any that an order of spins or orbitals brings, so the crystal may be unstable against one.", "The hull is built from a list of measured and predicted phases of these elements, in the same method. Most of those were relaxed by a learned potential and then loosely by DFT, which in a few left the potential's cell as it was.", "In our tests the cohesive energies of Th to Cm missed by up to 1 eV per atom.", "The density takes Pu's mass number as 244.", "A label such as K1 counts that element's sites, in the structure's order.", "The formation energy is relative to bcc K, α-Np, distorted δ-Pu (not its usual form, antiferromagnetic in r²SCAN+rVV10, unlike the real metal) and trigonal Se.", "Our list of phases has no other structure of this formula, so none was compared.", "A partly filled 5f shell has several states in r²SCAN, and a calculation can end in one that is up to 0.1 eV per atom above the lowest, with another gap and another ranking of the magnetic orders.", "The moments on neptunium and plutonium are the spins alone, without the orbital moment, which opposes the spin and is usually as large or larger. The real moments on neptunium and plutonium, and their order, may be quite different, or they may vanish. With five 5f electrons plutonium's real moment is about 1 μB at most, and with six it is zero, so a larger spin here doesn't mean a larger real moment.", "Neptunium and plutonium have no stable isotopes, so this crystal is radioactive.", "r²SCAN+rVV10 can choose the wrong magnetic order, or give one to a crystal that really has none."], "caution": "Some of these results are doubtful; see the notes after them.", "values": {"formation_energy_eV_per_atom": -1.821, "energy_above_hull_meV_per_atom": 0, "cohesive_energy_eV_per_atom": 4.56, "band_gap_eV": 0.4, "density_g_per_cm3": 5.99, "volume_Å3_per_atom": 30.2, "magnetic_order": "ferromagnetic", "kind_of_order_is_decided_in_this_method": false, "net_moment_μB_per_formula_unit": 17.0, "dimensions_of_bonding": 3, "is_polar": false, "nearest_neighbours_Å": {"Np–Se": 2.95, "Pu–Se": 2.95, "K–Se": 3.29}, "neighbours": {"K1": "6 Se at 3.30 Å [KSe₆ octahedron, angles 81 to 99°]", "K2": "6 Se (2 at 3.29 and 4 at 3.30 Å) [KSe₆ octahedron, angles 81 to 99°]", "Np": "6 Se (4 at 2.95 and 2 at 2.96 Å) [NpSe₆ octahedron, angles 86 to 94°]", "Pu": "6 Se at 2.95 Å [PuSe₆ octahedron, angles 86 to 94°]", "Se1": "3 Np at 2.96 Å and 3 K at 3.29 Å", "Se2": "1 Pu at 2.95 Å, 2 Np at 2.95 Å and 3 K at 3.30 Å"}, "lowest_mixture_of_other_formulas": [{"formula": "KNpSe2", "space_group": "R-3m", "share_of_atoms": 0.75, "formation_energy_eV_per_atom": -1.807, "structure_is_from": "Alexandria"}, {"formula": "KPuSe2", "space_group": "R-3m", "share_of_atoms": 0.25, "formation_energy_eV_per_atom": -1.837, "structure_is_from": "Alexandria"}], "energy_above_that_mixture_meV_per_atom": -6}, "structure": {"cell": {"a": 8.603, "c": 22.614}, "sites": [["K", "3a", 0, 0, 0], ["K", "9e", 0.5, 0, 0], ["Np", "9d", 0.5, 0, 0.5], ["Pu", "3b", 0, 0, 0.5], ["Se", "6c", 0, 0, 0.2376], ["Se", "18h", 0.1668, 0.8332, 0.0962]], "relaxed_in": "r²SCAN+rVV10", "before_relaxation": {"source": "a calculated one from the Alexandria database", "space_group": "R-3m", "cell": {"a": 8.584, "c": 22.93}, "sites": [["K", "3a", 0, 0, 0], ["K", "9e", 0.5, 0, 0], ["Np", "9d", 0.5, 0, 0.5], ["Pu", "3b", 0, 0, 0.5], ["Se", "6c", 0, 0, 0.2345], ["Se", "18h", 0.1647, 0.8353, 0.0979]]}}, "notes_on_the_results": {"notes": ["Through its 6 Se, Np shares edges with 4 Np and 2 Pu. Through its 6 Se, Pu shares edges with 6 Np. That count leaves out K.", "The magnetic order is undecided, since no other order was obtained on this structure.", "A distortion to a lower symmetry strains the crystal by up to 0.2%, which is averaged out in the structure that is given.", "Whether the band gap is direct is left open, since the calculated cell is nearly 4 copies of a smaller one, whose bands it folds together. r²SCAN puts the filled 5f levels of neptunium and plutonium too high and the empty ones too low, so the real gap may be much wider than r²SCAN's.", "Its bands and formation energy have no values with spin–orbit coupling, since the further runs for that didn't find the crystal's gap again, even without the coupling. In r²SCAN+rVV10 their gaps are 0.30 eV with it and 0.52 eV without it, on their own k-mesh."]}, "run_times": {"relaxation_and_ground_state": ["The learned potential PET-OMat, first guess at the structure, which DFT may not use (16 atoms): 9 s on 4 vCPUs (AMD EPYC).", "r²SCAN+rVV10 single point (16 atoms, 25 k-points, spin-polarised): 7.9 min on 4 vCPUs (Intel Xeon).", "r²SCAN+rVV10 single point, 11 runs (spin-polarised): from 28 s (16 atoms, 4×4×4 k-mesh, light settings) to 11 min (32 atoms, 32 k-points, light settings) on 16 vCPUs (Intel Xeon), summing to 51 min.", "r²SCAN+rVV10 single point (32 atoms, 54 k-points, spin-polarised): 72 min on 32 vCPUs (Intel Xeon).", "r²SCAN+rVV10 relaxation, with its SCF unconverged, 4 runs (spin-polarised): from 3.8 min (16 atoms, 50 k-points) to 23 min (32 atoms, 54 k-points) on 16 vCPUs (Intel Xeon), summing to 54 min.", "r²SCAN+rVV10 relaxation, 5 runs (16 atoms, spin-polarised): from 13 min (108 k-points, 4 steps) to 89 min (50 k-points, 5 steps) on 16 vCPUs (Intel Xeon), summing to 2.9 h.", "r²SCAN+rVV10 relaxation, 2 runs (32 atoms, spin-polarised): 58 min (24 k-points, 4 steps) and 2.6 h (54 k-points, 6 steps) on 32 vCPUs (Intel Xeon).", "r²SCAN+rVV10 single point, with its SCF unconverged (32 atoms, 54 k-points, spin-polarised): 38 min on 16 vCPUs (Intel Xeon).", "r²SCAN+rVV10 single point with band energies, 3 runs (16 atoms, spin-polarised): from 2.1 min (3×3×3 k-mesh, bands at 13 k-points) to 3.6 min (108 k-points, bands at 104 k-points) on 16 vCPUs (AMD EPYC), summing to 9.2 min.", "r²SCAN+rVV10 single point with band energies, with its SCF unconverged (16 atoms, 3×3×3 k-mesh, bands at 13 k-points, spin-polarised): 3.6 min on 16 vCPUs (Intel Xeon).", "r²SCAN+rVV10+SOC single point with band energies, 2 runs (16 atoms, 3×3×3 k-mesh): 42 min (bands at 13 k-points) and 74 min (with a search for the band edges over many further k-points) on 16 vCPUs (AMD EPYC).", "Together these used 271 vCPU-hours."]}}